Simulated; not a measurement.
{"formula": "CoNi6Rh2", "space_group": "C2/m", "property": "magnetic ground state among collinear orders", "method": {"name": "r²SCAN", "program": "dft", "known_error": "On metals of V to Ni other than oxides and halides in our tests, it told rightly whether a magnet has a net moment or is an antiferromagnet in 82 of 96, made strong magnets' net moments 14% too large on average, and gave moments to 13 of 22 that have no magnetic order. Its competing phases and elements may have used any of our builds. Put on one zero, their energies agreed within 0.13 meV per atom in nine of ten, but about one magnetic run in fifty ended in another state."}, "notes": ["The moments are spins alone, and a site's is that within a sphere whose radius is about 0.4 of its atom's shortest bond.", "A label such as Ni1 counts that element's sites, in the structure's order.", "Moments that are too large can reverse the polarisation's sign, as they do in iron.", "r²SCAN puts the magnetic metals Cr, Fe and Co too low in energy beside many of their compounds, so one that has been made can seem unstable, most of all where that element is among its competing phases.", "In our tests r²SCAN made most magnetic metals' net moments too large, a few by over half. A weak moment can be several times too large, and even a large one may not be real."], "caution": "Some of these results are doubtful; see the notes after them.", "values": {"magnetic_order": "ferromagnetic", "kind_of_order_is_decided_in_this_method": true, "net_moment_μB_per_formula_unit": 7.99, "magnetisation_T": 0.91, "site_moments_μB": {"Co": 2.08, "Ni1": 0.85, "Ni2": 0.85, "Ni3": 0.87, "Rh": 0.69}, "spin_polarisation_at_fermi_level_percent": -60, "list_of_orders": [{"order": "parallel spins", "energy_meV_per_magnetic_atom": 0}, {"order": "spins opposed in none of the Co–Ni3 pairs at 2.45 Å, none of the Ni2–Ni2 pairs at 2.45 Å and all of the Rh–Rh pairs at 2.54 Å (0.2 μB on Rh)", "energy_meV_per_magnetic_atom": 30}, {"order": "spins opposed in 1/4 of the Co–Ni3 pairs at 2.45 Å and 1/4 of the Ni2–Ni2 pairs at 2.45 Å (0.4 to 0.8 μB on Ni and 0.4 μB on only half of the Rh)", "energy_meV_per_magnetic_atom": 65}, {"order": "Co opposed to Ni and Rh (spins opposed in all of the Co–Ni3 pairs at 2.45 Å, none of the Ni2–Ni2 pairs at 2.45 Å and none of the Rh–Rh pairs at 2.54 Å) (1.6 μB on Co)", "energy_meV_per_magnetic_atom": 110}]}, "structure": {"cell": {"a": 8.084, "b": 3.557, "c": 7.587, "beta": 109.65}, "sites": [["Co", "2a", 0, 0, 0], ["Ni", "4i", 0.0049, 0, 0.6801], ["Ni", "4i", 0.3298, 0, 0.1057], ["Ni", "4i", 0.3418, 0, 0.7887], ["Rh", "4i", 0.3331, 0, 0.4391]], "relaxed_in": "r²SCAN", "starting_structure": "a calculated one from the Alexandria database"}, "ground_state": {"method": "r²SCAN", "program": "dft", "energy_above_hull_meV_per_atom": 24}, "notes_on_the_results": {"notes": ["By their coarse meshes of k-points, the list's energies can be several meV off.", "The polarisation is averaged over about 0.1 eV, and is negative since it favours the minority spin.", "This is the lowest state found from 36 collinear starts. The list's distances and energies, per Co or Ni atom, are from rougher runs with fewer k-points, on the structure relaxed from parallel spins. With the two compared states relaxed and with the full k-points, the best other state lies 28 meV per Co or Ni atom higher. The list leaves out further states, from +74 up."]}}